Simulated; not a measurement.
{"formula": "Pb5SeS4", "space_group": "C2/m", "property": "band gap", "method": {"name": "HSE06, without phonons or spin–orbit coupling, but for the values that name the coupling", "program": "dft", "known_error": "In our tests on 56 compounds of Tl, Pb or Bi, HSE06 without spin–orbit coupling missed the measured gap by 0.5 eV on average, and was usually too wide."}, "notes": ["The change that spin–orbit coupling makes to the gap is from HSE06 made self-consistent with it.", "The gap with the coupling is the one to compare with measurement.", "In our tests on 16 gaps under 4 eV, HSE06 with the coupling was 0.2 eV narrower than measured on average, and it can be 1 eV narrower in an ionic crystal.", "Coordinates of k are in the reciprocal axes of the conventional cell.", "The remaining notes are on the crystal's structure and ground state.", "The ground state's two gaps alone don't show whether spin–orbit coupling has inverted the bands."], "caution": "Some of these results are doubtful; see the notes after them.", "values": {"band_gap_eV": 0.79, "gap_type": "direct", "valence_top_at": "zone-boundary point k = (1, 0, −0.5)", "conduction_bottom_at": "zone-boundary point k = (1, 0, −0.5)", "least_direct_gap_eV": 0.79, "band_gap_with_spin_orbit_eV": 0.27, "least_direct_gap_with_spin_orbit_eV": 0.27}, "structure": {"cell": {"a": 14.025, "b": 4.229, "c": 10.361, "beta": 119.49}, "sites": [["Pb", "2a", 0, 0, 0], ["Pb", "4i", 0.2021, 0, 0.8051], ["Pb", "4i", 0.3967, 0, 0.6044], ["Se", "2c", 0, 0, 0.5], ["S", "4i", 0.2016, 0, 0.2967], ["S", "4i", 0.4027, 0, 0.1023]], "relaxed_in": "r²SCAN+rVV10", "starting_structure": "a calculated one from the Alexandria database"}, "ground_state": {"method": "r²SCAN+rVV10", "program": "dft", "energy_above_hull_meV_per_atom": 3, "band_gap_eV": 0.58, "band_gap_with_spin_orbit_eV": 0.09, "magnetic_order": "none"}, "notes_on_the_results": {"notes": ["The conduction bands are as low at the zone-boundary point k = (0.5, 0.5, −0.5), to within 0.01 eV.", "In so narrow a gap the coupling may have inverted the bands, which this calculation doesn't check."]}, "run_times": {"this_property": ["HSE06 single point with band energies, 3 runs (10 atoms): from 18 s (24 k-points, bands at 4 k-points) to 39 s (81 k-points, bands at 5 k-points) on 16 vCPUs (Intel Xeon), summing to 80 s.", "HSE06+SOC single point with band energies, 3 runs (10 atoms, 36 k-points): from 1.7 min (bands at 2 k-points) to 2.1 min (bands at 5 k-points) on 16 vCPUs (AMD EPYC), summing to 5.6 min.", "Together these used 1.8 vCPU-hours."]}}